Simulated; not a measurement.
{"formula": "BaCa2Mg3", "space_group": "P4/mmm", "property": "plasma frequency and Fermi velocity", "method": {"name": "r²SCAN", "program": "The DFT code and BoltzTraP2 26.3.1", "known_error": "In our tests on 28 metals, its plasma frequencies missed the measured ones by 13% in the median and were mostly too high, most of all in the magnets Fe and FeSn, at 1.7 and 2.6 times the measured."}, "notes": ["BoltzTraP2 interpolated the bands from 243 irreducible k-points. The sums over the Fermi surface are at 300 K, without spin–orbit coupling. The plasma frequency is Drude's, unscreened. All electrons are taken to have one mean free path λ, which isn't calculated. Correlations that make electrons heavier are left out."], "values": {"plasma_frequency_eV": 3.91, "rms_fermi_velocity_1e5_m_per_s": 4.5, "resistivity_times_mean_free_path_1e-16_ohm_m2": 17.3, "lowest_plasma_frequency_eV": 3.28, "highest_plasma_frequency_eV": 4.19, "resistivity_times_mean_free_path_along_best_axis_1e-16_ohm_m2": 15.1, "resistivity_times_mean_free_path_along_worst_axis_1e-16_ohm_m2": 24.5}, "structure": {"cell": {"a": 4.073, "c": 12.522}, "sites": [["Ba", "1a", 0, 0, 0], ["Ca", "2g", 0, 0, 0.344], ["Mg", "1d", 0.5, 0.5, 0.5], ["Mg", "2h", 0.5, 0.5, 0.1978]], "relaxed_in": "r²SCAN", "starting_structure": "a calculated one from the Alexandria database"}, "ground_state": {"method": "r²SCAN", "program": "dft", "energy_above_hull_meV_per_atom": 37, "magnetic_order": "none"}, "notes_on_the_results": {"notes": ["The plasma frequency is 4.19 eV in the ab plane and 3.28 along c, with a root mean square of 3.91. On their own k-mesh, these sums have 1.00 states per eV and atom at the Fermi level.", "The resistivity times λ is 15.1 × 10⁻¹⁶ Ω m² in the ab plane and 24.5 along c, with a harmonic mean of 17.3."]}, "run_times": {"this_property": ["r²SCAN single point with band energies, 2 runs (6 atoms, 200 k-points): 14 s (bands at 50 k-points) and 17 s (bands at 110 k-points) on 4 vCPUs (AMD EPYC).", "r²SCAN single point with band energies, 3 runs (6 atoms, 200 k-points): from 9 s (bands at 243 k-points) to 13 s (bands at 320 k-points) on 16 vCPUs (AMD EPYC), summing to 35 s.", "BoltzTraP2, band interpolation and Boltzmann transport, 3 runs (6 atoms, 6 bands): from 7 s (50 irreducible k-points) to 9 s (243 irreducible k-points) on 4 vCPUs (AMD EPYC), summing to 24 s.", "Together these used 13 vCPU-minutes."]}}